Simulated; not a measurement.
{"formula": "Ti2TaW6", "space_group": "C2/m", "property": "orbital make-up of the electronic states", "method": {"name": "r²SCAN, with Löwdin's projections of the states", "program": "our DFT code", "known_error": "In our tests on 61 crystals, our DFT code and VASP agreed within 0.05 eV on a centre and 1 point on a share nine times in ten, but another choice of orbitals often changes a share by 10 to 60% of itself, and typically moves a centre by 0.1 eV, or by 0.3 for an early metal's d and 0.7 for a metal's p."}, "notes": ["Our DFT code projects the states on free atoms' orbitals, made orthogonal by Löwdin's method, and our own script averages over energy, so counts and shares are approximate.", "A shell's centre is the mean energy of the middle 80% of its filled states, over all its element's atoms, and its marks are the means around their 10% and 90% points. Its count includes its share of the bonds, so a formally empty shell has one too.", "Energies are from the Fermi level, and states are counted down to −17 eV. A shell may have gaps between its marks, so its centre is a mean and needn't be a level. Weight in a distant band can pull a mark far out, and the centre too.", "Densities of states are of both spins, and are converged to about 5%, except beside narrow peaks and in dips. Those at the Fermi level are averaged over about 0.1 eV, so beside a steep edge they take in its tail.", "The rest of the states lies in shells that aren't named, such as most elements' outer s, or in no orbital, as between the atoms. Most metals' empty p shells aren't projected on, so their neighbours' counts and shares take in part of that weight.", "These states are calculated without spin–orbit coupling, which would split Ta 5d and W 5d."], "structure": {"cell": {"a": 13.127, "b": 4.473, "c": 5.274, "beta": 110.83}, "sites": [["Ti", "4i", 0.1139, 0, 0.567], ["Ta", "2a", 0, 0, 0], ["W", "4i", 0.2253, 0, 0.124], ["W", "4i", 0.3345, 0, 0.6716], ["W", "4i", 0.4458, 0, 0.226]], "relaxed_in": "r²SCAN", "starting_structure": "a calculated one from the Alexandria database"}, "values": {"filled_shells": {"Ti 3d": {"electrons_per_atom": 2.9, "centre_eV": -1.6, "lower_mark_eV": -4.0, "upper_mark_eV": -0.2}, "Ta 5d": {"electrons_per_atom": 4.0, "centre_eV": -2.22, "lower_mark_eV": -4.4, "upper_mark_eV": -0.5}, "W 5d": {"electrons_per_atom": 5.0, "centre_eV": -2.35, "lower_mark_eV": -4.4, "upper_mark_eV": -0.7}}, "states_at_the_fermi_level_per_eV_per_atom": 0.85, "mean_states_per_eV_per_atom_in_ranges_from_the_fermi_level": {"−1.5 to 0 eV": 1.13, "−0.3 to 0 eV": 0.9, "0 to 0.3 eV": 0.67, "0 to 1.5 eV": 0.47}, "shares_at_the_fermi_level_percent": {"W 5d": 40, "Ti 3d": 33, "Ta 5d": 11, "the rest": 15}, "states_at_the_fermi_level_per_eV_per_atom_of_its_element": {"Ti 3d": 1.28, "Ta 5d": 0.86, "W 5d": 0.51}}, "ground_state": {"method": "r²SCAN", "program": "our DFT code", "energy_above_hull_meV_per_atom": 29, "magnetic_order": "none"}, "notes_on_the_results": {"notes": ["Within 1.5 eV of the Fermi level the density of states, per eV and atom and averaged over about 0.1 eV, is highest (1.36) at the lower end of that range. Within 1.5 eV of the Fermi level it is lowest (0.37) at +0.70 eV."]}, "run_times": {"this_property": ["Our DFT code, r²SCAN single point with density of states (9 atoms, 567 k-points, 3,328-point k-mesh for the density of states): 54 s on 16 vCPUs (AMD EPYC)."]}}